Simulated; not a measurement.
{"series": "Capture at the (+3/+2) level of Sn_Ga in β-Ga₂O₃, alone and with a neighbouring defect", "what_changes": "the neighbour", "about": "These values are gathered from the members' own records, and the series may have further members that aren't given here. A pair of members is compared in the methods that have both. The methods disagree on it if two put it in opposite orders, each by more than any stated margin, and it's otherwise too close to tell if one is within that margin. Signs are counted likewise. A percentage is null where the mean size is within the margin. Agreement between methods doesn't show that they're right.", "quantities": [{"quantity": "the level above the valence band, in eV", "methods_and_checks": ["DFT, in supercells of 120 to 224 sites, with the screened hybrid HSE06, r²SCAN with 1/ε∞ of exact exchange (DD-r²SCAN), the middle-range hybrid HISS and plain r²SCAN. Each has its own band edges and its own curves, along the line between the two charges' minima. A small v is a vacancy. HSE06's levels passed their lab check, missing 55 measured ones, mostly in Si, Ge and GaN, by 0.13 eV on average (10% of the gap), while HISS's and r²SCAN's failed it. HSE06's differences within a host missed by 0.14 eV, nearly their own mean size, its only three in oxides were about 0.4 eV too shallow, and no gate oxide or silicon nitride was checked."], "members": [{"member": "C_O–Sn_Ga", "note": "It lies on site 1 of O's 3 kinds (3 Ga at a mean 1.91 Å in the crystal) and site 2 of Ga's 2 kinds (6 O at a mean 2.00 Å in the crystal). +3 is never the stable charge. +2 is never the stable charge. Its own record has further notes.", "HSE06": 2.19, "DD-r²SCAN": 2.81, "HISS": 2.83, "r²SCAN": 1.25}, {"member": "S_O–Sn_Ga", "note": "It lies on site 1 of O's 3 kinds (3 Ga at a mean 1.91 Å in the crystal) and site 2 of Ga's 2 kinds (6 O at a mean 2.00 Å in the crystal). +2 is never the stable charge. Its own record has further notes.", "HSE06": 1.75, "DD-r²SCAN": 2.36, "HISS": 2.5, "r²SCAN": 0.6}], "agreement": {"margin": 0.03, "all methods": {"on_each_member's_sign": {"agree": 2, "disagree": 0}, "on_each_pair's_order": {"agree": 1, "disagree": 0}}, "DD-r²SCAN against HSE06": {"on_each_member's_sign": {"agree": 2, "disagree": 0}, "on_each_pair's_order": {"agree": 1, "disagree": 0}, "mean_difference": 0.615, "mean_absolute_difference_as_percent_of_the_mean_size": 31.2, "mean_absolute_difference_in_changes_between_members_as_percent_of_their_mean_size": 2.3}, "HISS against HSE06": {"on_each_member's_sign": {"agree": 2, "disagree": 0}, "on_each_pair's_order": {"agree": 1, "disagree": 0}, "mean_difference": 0.695, "mean_absolute_difference_as_percent_of_the_mean_size": 35.3, "mean_absolute_difference_in_changes_between_members_as_percent_of_their_mean_size": 25.0}, "r²SCAN against HSE06": {"on_each_member's_sign": {"agree": 2, "disagree": 0}, "on_each_pair's_order": {"agree": 1, "disagree": 0}, "mean_difference": -1.04, "mean_absolute_difference_as_percent_of_the_mean_size": 53.0, "mean_absolute_difference_in_changes_between_members_as_percent_of_their_mean_size": 47.7}}}, {"quantity": "the mean of the two charges' relaxation energies, in eV", "methods_and_checks": ["DFT, in supercells of 120 to 224 sites, with the screened hybrid HSE06, r²SCAN with 1/ε∞ of exact exchange (DD-r²SCAN), the middle-range hybrid HISS and plain r²SCAN. Each has its own band edges and its own curves, along the line between the two charges' minima. A small v is a vacancy. These missed their lab check: 20 in HSE06, mostly in GaN, were too large by 0.17 eV on average (53% of their mean), as an offset and not a factor, though changes within a host were good to 28%."], "members": [{"member": "C_O–Sn_Ga", "note": "It lies on site 1 of O's 3 kinds (3 Ga at a mean 1.91 Å in the crystal) and site 2 of Ga's 2 kinds (6 O at a mean 2.00 Å in the crystal). +3 is never the stable charge. +2 is never the stable charge. Its own record has further notes.", "HSE06": 1.3, "DD-r²SCAN": 1.38, "HISS": 1.41, "r²SCAN": 1.21}, {"member": "S_O–Sn_Ga", "note": "It lies on site 1 of O's 3 kinds (3 Ga at a mean 1.91 Å in the crystal) and site 2 of Ga's 2 kinds (6 O at a mean 2.00 Å in the crystal). +2 is never the stable charge. Its own record has further notes. HSE06's and r²SCAN's rest on an extended curve.", "HSE06": 2.48, "DD-r²SCAN": 2.7, "HISS": 2.82}]}, {"quantity": "the classical barrier to capturing an electron, in eV, where the level is in the gap and the curves give one under 2.5", "methods_and_checks": ["DFT, in supercells of 120 to 224 sites, with the screened hybrid HSE06, r²SCAN with 1/ε∞ of exact exchange (DD-r²SCAN), the middle-range hybrid HISS and plain r²SCAN. Each has its own band edges and its own curves, along the line between the two charges' minima. A small v is a vacancy. These missed their lab check: half of 16 in HSE06 were 0.12 to 2.3 eV where the measured activation energy is under 0.09, so a high one doesn't show that the real capture is slow."], "members": [{"member": "C_O–Sn_Ga", "note": "It lies on site 1 of O's 3 kinds (3 Ga at a mean 1.91 Å in the crystal) and site 2 of Ga's 2 kinds (6 O at a mean 2.00 Å in the crystal). +3 is never the stable charge. +2 is never the stable charge. Its own record has further notes. HSE06's, DD-r²SCAN's, HISS's and r²SCAN's rest on an extended curve.", "r²SCAN": 0.07}, {"member": "S_O–Sn_Ga", "note": "It lies on site 1 of O's 3 kinds (3 Ga at a mean 1.91 Å in the crystal) and site 2 of Ga's 2 kinds (6 O at a mean 2.00 Å in the crystal). +2 is never the stable charge. Its own record has further notes. HSE06's, DD-r²SCAN's, HISS's and r²SCAN's rest on an extended curve.", "HSE06": 0.01, "HISS": 0.06, "r²SCAN": 0.0}]}, {"quantity": "the classical barrier to capturing a hole, in eV, where the level is in the gap and the curves give one under 2.5", "methods_and_checks": ["DFT, in supercells of 120 to 224 sites, with the screened hybrid HSE06, r²SCAN with 1/ε∞ of exact exchange (DD-r²SCAN), the middle-range hybrid HISS and plain r²SCAN. Each has its own band edges and its own curves, along the line between the two charges' minima. A small v is a vacancy. These missed their lab check: half of 16 in HSE06 were 0.12 to 2.3 eV where the measured activation energy is under 0.09, so a high one doesn't show that the real capture is slow."], "members": [{"member": "C_O–Sn_Ga", "note": "It lies on site 1 of O's 3 kinds (3 Ga at a mean 1.91 Å in the crystal) and site 2 of Ga's 2 kinds (6 O at a mean 2.00 Å in the crystal). +3 is never the stable charge. +2 is never the stable charge. Its own record has further notes.", "r²SCAN": 0.0}, {"member": "S_O–Sn_Ga", "note": "It lies on site 1 of O's 3 kinds (3 Ga at a mean 1.91 Å in the crystal) and site 2 of Ga's 2 kinds (6 O at a mean 2.00 Å in the crystal). +2 is never the stable charge. Its own record has further notes.", "DD-r²SCAN": 0.06, "HISS": 0.07}]}]}